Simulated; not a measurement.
{"formula": "BeZnSi2P4", "space_group": "I-4", "property": "band gap", "method": {"name": "HSE06, without phonons or spin–orbit coupling, but for the values that name the coupling", "program": "dft", "known_error": "In our tests on 150 semiconductors to which it gave 1 to 4 eV, HSE06 missed the measured gap by 0.3 eV on average, and was up to about 1 eV too narrow in ionic ones."}, "structure": {"cell": {"a": 5.242, "c": 10.355}, "sites": [["Be", "2a", 0, 0, 0], ["Zn", "2c", 0, 0.5, 0.25], ["Si", "2b", 0, 0, 0.5], ["Si", "2d", 0, 0.5, 0.75], ["P", "8g", 0.2372, 0.2518, 0.8803]], "relaxed_in": "r²SCAN", "starting_structure": "a calculated one from the Open Quantum Materials Database"}, "values": {"band_gap_eV": 1.97, "gap_type": "direct", "valence_top_at": "Γ", "conduction_bottom_at": "Γ", "least_direct_gap_eV": 1.97, "band_gap_with_spin_orbit_eV": 1.95}, "ground_state": {"method": "r²SCAN", "program": "dft", "energy_above_hull_meV_per_atom": 10, "band_gap_eV": 1.56, "magnetic_order": "none"}, "notes_on_the_results": {"notes": ["The gap with spin–orbit coupling is HSE06's, less the 0.02 eV that the coupling takes from the gap in r²SCAN on this structure."]}, "run_times": {"this_property": ["HSE06 single point with band energies (8 atoms, 75 k-points, bands at 4 k-points): 31 s on 16 vCPUs (Intel Xeon).", "r²SCAN+SOC single point with band energies (8 atoms, 75 k-points, with a search for the band edges): 22 s on 16 vCPUs (AMD EPYC).", "Together these used 14 vCPU-minutes.", "Of these, the runs added for a study of the band edges with spin–orbit coupling used 5.9 vCPU-minutes."]}}